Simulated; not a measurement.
{"formula": "CsRhMo2O8", "space_group": "C2/m", "property": "band gap", "method": {"name": "HSE06, without phonons or spin–orbit coupling, but for the values that name the coupling", "program": "dft", "known_error": "In our tests on 13 compounds of Ru, Rh or Os without moments, to which it gave under 2.3 eV, HSE06's gap was always wider than the measured one, by 0.35 eV on average."}, "notes": ["If this gap lies between the filled and the empty d levels of Rh, excitations within that shell can absorb light far below it.", "HSE06's band edges were sought on its k-mesh, at points where the ground state's bands lie at or near their edges, and where its own levels pointed to a narrower gap. So a place that symmetry doesn't fix is usually taken from those bands, and is only rough.", "Coordinates of k are in the reciprocal axes of the conventional cell."], "structure": {"cell": {"a": 9.033, "b": 5.759, "c": 8.523, "beta": 95.17}, "sites": [["Cs", "2a", 0, 0, 0], ["Rh", "2c", 0, 0, 0.5], ["Mo", "4i", 0.3737, 0, 0.6845], ["O", "4i", 0.2187, 0, 0.5422], ["O", "4i", 0.3229, 0, 0.8748], ["O", "8j", 0.0139, 0.2458, 0.3353]], "relaxed_in": "r²SCAN", "starting_structure": "a guess, made by putting other elements into another crystal's structure, and relaxing or resizing it with learned potentials"}, "values": {"band_gap_eV": 3.02, "gap_type": "indirect", "valence_top_at": "zone-boundary point k = (0.5, 0.5, −0.5)", "conduction_bottom_at": "near k = (0.5, 0, 0.17)", "least_direct_gap_eV": 3.17, "least_direct_gap_at": "near k = (0.5, 0, 0.17)", "band_gap_with_spin_orbit_eV": 3.01}, "ground_state": {"method": "r²SCAN", "program": "dft", "energy_above_hull_meV_per_atom": 0, "band_gap_eV": 1.67, "magnetic_order": "none"}, "notes_on_the_results": {"notes": ["The gap with spin–orbit coupling is HSE06's, less the 0.01 eV that the coupling takes from the gap in r²SCAN on this structure."]}, "run_times": {"this_property": ["HSE06 single point with band energies (12 atoms, 48 k-points, bands at 7 k-points): 25 s on 16 vCPUs (Intel Xeon).", "r²SCAN+SOC single point with band energies (12 atoms, 48 k-points, with a search for the band edges over many further k-points): 15 s on 16 vCPUs (Intel Xeon).", "Together these used 11 vCPU-minutes.", "Of these, the runs added for a study of the band edges with spin–orbit coupling (methods run: r²SCAN+SOC) used 4.0 vCPU-minutes.", "A calculation may also rest on runs that weren't added for it."]}}